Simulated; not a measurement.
{"formula": "Ba3MgGeN4", "space_group": "Pnna", "property": "surface energy and band edges", "of": {"face": "(0 1 1)", "terminations": ["Ba, with MgN2 at 0.66 Å beneath it as cut", "Ge, with BaN at 0.14 Å beneath it as cut"]}, "method": {"name": "r²SCAN on a slab, with HSE06 for the band edges that are marked so", "program": "dft", "known_error": "In our tests on ten faces, ionisation energies were on average 0.4 eV off in HSE06 and 0.8 in r²SCAN, and up to 1.1 and 1.7 too low (MgO), and seven faces' affinities 0.3 and 0.4 eV off on average, and up to 0.9 and 1.2; the surface energy is untested."}, "notes": ["The band edges are the crystal's own, and leave out the face's states in the gap, which either side may hold.", "The cut breaks 13.2 Ba–N (2.72 to 3.20 Å), 2.2 Ge–N (1.90 Å) and 2.2 Mg–N (2.12 Å) bonds per nm², besides 2.2 Ba–N (3.54 Å) contacts, for the two new faces together.", "The slab's two sides differ, so its energy and stress are their means, and any pair of numbers is in the order of the terminations.", "The slab is bare and stoichiometric. A learned potential (PET-OMat) chose its cut and starting positions, from which r²SCAN relaxed it, with its middle held. A reconstruction may have been missed.", "The remaining notes are on the crystal's structure and ground state.", "The gap in r²SCAN is typically 20 to 30% too narrow, by our tests."], "caution": "Some of these results are doubtful; see the notes after them.", "structure": {"cell": {"a": 6.217, "b": 10.576, "c": 10.141}, "sites": [["Ba", "4c", 0.25, 0, 0.0904], ["Ba", "8e", 0.1147, 0.1558, 0.41], ["Mg", "4d", 0.6618, 0.25, 0.25], ["Ge", "4c", 0.25, 0, 0.7666], ["N", "8e", 0.0282, 0.0838, 0.6661], ["N", "8e", 0.1315, 0.6352, 0.6334]], "relaxed_in": "r²SCAN", "starting_structure": "a calculated one from the Materials Project", "slab": {"atoms": 108, "thickness_A": 22.0, "surface_cell": {"a": 6.22, "b": 14.65, "gamma": 90.0}}}, "values": {"mean_surface_energy_J_per_m2": 0.93, "ionisation_energy_eV": [2.32, 3.24], "electron_affinity_eV": [0.49, 1.41], "ionisation_energy_hse06_eV": [2.65, 3.63], "electron_affinity_hse06_eV": [0.27, 1.26], "empty_surface_states_below_conduction_bottom_eV": 0.79, "mean_tensile_surface_stress_averaged_over_directions_N_per_m": 0.5, "outer_atoms_move_out_from_slab_middle_A": [{"Ba": -0.14}, {"Ge": -0.35}]}, "ground_state": {"method": "r²SCAN", "program": "dft", "energy_above_hull_meV_per_atom": 0, "magnetic_order": "none"}, "notes_on_the_results": {"notes": ["The lowest of the face's empty states lies only 1.28 eV under the lower of the two vacuum levels. If it's on that side, it may reach well outside the face.", "Another cut of this face gives 1.01 J/m²."]}, "run_times": {"this_property": ["The learned potential PET-OMat, first guess at the structure, which DFT may not use (36 atoms): 9 s on 4 vCPUs (AMD EPYC).", "The learned potential PET-OMat, screening and relaxations of candidate slabs, 4 runs: from 1.7 min (at most 128 atoms, 1 face) to 8.5 min (at most 128 atoms, 12 faces) on 16 vCPUs, summing to 20 min.", "r²SCAN relaxation in a fixed cell, 8 runs (cell with vacuum): from 24 s (72 atoms, 6 k-points, 6 steps) to 3.4 min (108 atoms, 6 k-points, 7 steps) on 16 vCPUs, summing to 10 min.", "r²SCAN single point, 14 runs: from 8 s (72 atoms, 2 k-points, cell with vacuum) to 2.3 min (108 atoms, 8 k-points, cell with vacuum) on 16 vCPUs, summing to 8.2 min.", "r²SCAN single point, 2 runs (36 atoms): 22 s (24 k-points) and 28 s (32 k-points) on 4 vCPUs (AMD EPYC).", "r²SCAN single point with band energies, 4 runs (108 atoms, cell with vacuum): from 2.4 min (8 k-points, bands at 17 k-points) to 4.6 min (9 k-points, bands at 14 k-points) on 16 vCPUs (Intel Xeon), summing to 14 min.", "r²SCAN single point with band energies, 2 runs (36 atoms, bands at 1 k-point): 20 s (12 k-points) and 23 s (16 k-points) on 4 vCPUs (AMD EPYC).", "HSE06 single point with band energies (36 atoms, 16 k-points, bands at 2 k-points): 36 s on 32 vCPUs (AMD EPYC).", "HSE06 single point, 4 runs (72 atoms, cell with vacuum): from 58 s (2 k-points) to 2.9 min (4 k-points) on 16 vCPUs, summing to 6.6 min.", "Together these used 16 vCPU-hours.", "These runs were for 4 cuts of its faces together."]}}